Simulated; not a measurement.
{"formula": "AgHg2AlTe4", "space_group": "I-42m", "property": "point defect", "of": {"defect": "N on Te's site"}, "method": {"name": "r²SCAN+rVV10 supercell at one k-point, searched from several starting structures in PBEsol, corrected for its size, and set against HSE06's band edges", "program": "VASP 6.6.1, with our DFT code for the band edges and the permittivity, and pydefect 0.10.1 for the correction", "known_error": "Twenty-four acceptors' levels were 0.26 eV from measured ones on average, and mostly too deep; formation energies were 0.5 eV off for Schottky and Frenkel pairs, nearly all in halides, and a like calculation of neutral oxygen vacancies was 0.8 eV off."}, "notes": ["Charges from +1 to −1 were calculated, in a supercell of 48 atoms whose images lie 11.9 Å apart. There, at one mean-value k-point, away from Γ, VASP relaxed ten defect structures with PBEsol, and then, with r²SCAN+rVV10, the best at each charge that the defect held. A relaxation stops, often at its first step in the second functional, once it is predicted to gain under 4 meV more in the first or 8 meV in the second, and that gain is counted. One that runs out of steps may have up to 50 meV left. The size correction (after Kumagai and Oba) uses a static permittivity of 14.5 to 18.3 by axis.", "N₂ is taken as no richer than at 1000 K and 1 bar, and all else is at 0 K.", "Only the nearest neighbours are listed, so longer bonds may be left out.", "The remaining notes are on the crystal's structure and ground state.", "The ground state's two gaps alone don't show whether spin–orbit coupling has inverted the bands.", "r²SCAN+rVV10 puts Cu's and Ag's filled d levels too high, so such a compound's gap is typically 0.6 to 1.1 eV too narrow, and can close.", "With spin–orbit coupling a gap in r²SCAN+rVV10 is usually too narrow, unless the bands are inverted, so it needn't be nearer the real one than the gap without."], "structure": {"cell": {"a": 6.433, "c": 12.531}, "sites": [["Ag", "2a", 0, 0, 0], ["Hg", "4d", 0, 0.5, 0.25], ["Al", "2b", 0, 0, 0.5], ["Te", "8i", 0.2401, 0.2401, 0.3834]], "relaxed_in": "r²SCAN+rVV10", "starting_structure": "a calculated one from the Alexandria database"}, "values": {"host_band_gap_eV": 0.97, "stable_charges": [0, -1], "transition_levels": [{"charges": "0/-1", "above_valence_band_eV": 0.02, "below_conduction_band_eV": 0.95, "kind": "shallow acceptor"}], "formation_energy_with_fermi_level_at_valence_band_top_eV": {"+1": 4.91, "0": 4.53, "-1": 4.55}, "formation_energy_with_fermi_level_in_mid_gap_eV": 4.06, "growth_for_these_energies": {"favours_the_defect": "most", "chemical_potentials_from_elements_at_0_K_eV": {"N": -1.89, "Te": 0.0}, "in_equilibrium_with": ["elemental Te", "solid AgAlTe₂ from the Materials Project", "solid Ag₂Te from the Materials Project", "solid AlN from the Materials Project"]}}, "ground_state": {"method": "r²SCAN+rVV10", "program": "our DFT code", "energy_above_hull_meV_per_atom": 2, "magnetic_order": "none"}, "notes_on_the_results": {"notes": ["Aligned by the mean electrostatic potential, HSE06's valence-band top lies 0.25 eV below r²SCAN+rVV10's, and its conduction-band bottom 0.19 eV above r²SCAN+rVV10's, whose gap is 0.53 eV with the supercell's settings. These values leave out spin–orbit coupling, which narrows the ground state's gap by 0.21 eV. Unless it is said below, a deep level stays put while those edges move, so its depth changes by that edge's shift.", "The level (0/−1) is shallow: no deeper state of its hole was found by a search that began in PBEsol, and a hydrogen-like model with a calculated band mass of 0.48 free-electron masses binds it by roughly 0.023 eV. No positive state was found to be stable in the gap (though the crossing (+1/−1) lies only 0.18 eV inside the valence band).", "At a charge of −1, it has 1 Al at 1.83 Å, 2 Hg at 2.22 Å and 1 Ag at 2.27 Å, where Te had 1 Al at 2.63 Å, 1 Ag at 2.78 Å and 2 Hg at 2.82 Å, and lies 0.3 Å off the site, and one Ag atom has moved 0.7 Å towards the defect's site.", "At a charge of +1 it or the atoms near it can rearrange, but the best such structure that was found misses being stable by 0.38 eV where it comes nearest: it has 1 Al at 1.84 Å, 1 Te at 2.16 Å, 1 Ag at 2.22 Å and 1 Hg at 2.29 Å, where Te had 1 Al at 2.63 Å, 1 Ag at 2.78 Å and 2 Hg at 2.82 Å (of which 1 Hg is now 4.90 Å away), and lies 1.6 Å off the site, and one Ag atom has moved 1.4 Å off its site.", "These energies put the crystal 2 meV per atom above its competing phases of other formulas, which is within the functional's error, so it is taken as level with them, which narrows the chemical potentials' range or fixes them."]}, "run_times": {"this_property": ["Our DFT code, r²SCAN single point, 2 runs (8 atoms): 5 s (32 k-points) and 15 s (147 k-points) on 4 vCPUs (AMD EPYC).", "Our DFT code, r²SCAN single point with band energies, 3 runs (8 atoms): from 11 s (75 k-points, bands at 4 k-points) to 24 s (5×5×5 k-mesh, bands at 61 k-points) on 4 vCPUs (AMD EPYC), summing to 50 s.", "Our DFT code, HSE06 single point with band energies (8 atoms, 75 k-points, bands at 2 k-points): 68 s on 16 vCPUs (AMD EPYC).", "Our DFT code, HSE06 single point (8 atoms, 75 k-points): 53 s on 16 vCPUs (AMD EPYC).", "Our DFT code, r²SCAN DFPT Γ-point phonons, permittivity and Born charges with their ground state (8 atoms, 147 k-points, further k-points of its own for the field's response): 84 s on 16 vCPUs (AMD EPYC).", "pydefect, finite-size charge corrections, 9 runs: 2 to 3 s each on 4 vCPUs (AMD EPYC), summing to 22 s.", "Its runs, timed or not, include those on the perfect crystal, and any on an element, but not those behind its hull of competing phases."]}}